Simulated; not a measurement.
{"formula": "Cs2LiNiI6", "space_group": "P-3m1", "property": "magnetic ground state among collinear orders", "method": {"name": "r²SCAN+U+rVV10 (U = 2.4 eV on Ni)", "program": "dft", "known_error": "On oxides and halides with a U in our tests, it told rightly whether a magnet has a net moment or is an antiferromagnet in 158 of 184, missed measured ordered moments by 0.3 μB on average, and gave an order to 10 of 11 that really have none. Its competing phases and elements may have used any of our builds. Put on one zero, their energies agreed within 0.13 meV per atom in nine of ten, but about one magnetic run in fifty ended in another state."}, "notes": ["The moments are spins alone, and a site's is that within a sphere whose radius is about 0.4 of its atom's shortest bond.", "The values with spin–orbit coupling rest on a further run, with no atom moved and the spins started along c. All the others leave it out."], "caution": "Some of these results are doubtful; see the notes after them.", "structure": {"cell": {"a": 7.876, "c": 6.909}, "sites": [["Cs", "2d", "1/3", "2/3", 0.2495], ["Li", "1a", 0, 0, 0], ["Ni", "1b", 0, 0, 0.5], ["I", "6i", 0.1643, 0.8357, 0.7318]], "relaxed_in": "r²SCAN+U+rVV10 (U = 2.4 eV on Ni)", "starting_structure": "a calculated one from the Alexandria database"}, "values": {"magnetic_order": "antiferromagnetic", "kind_of_order_is_decided_in_this_method": false, "net_moment_μB_per_formula_unit": 0.0, "site_moments_μB": {"Ni": [1.44, -1.44], "I": [0.04, -0.04]}, "with_spin_orbit": {"sizes_of_spin_moments_μB": {"Ni": 1.45}}, "without_it_on_the_same_k_points": {"sizes_of_spin_moments_μB": {"Ni": 1.43}}, "list_of_orders": [{"order": "parallel spins", "energy_meV_per_magnetic_atom": 0}, {"order": "the ground state's order (spins opposed in all of the Ni–Ni pairs at 6.90 Å and none at 7.88 Å)", "energy_meV_per_magnetic_atom": 1.0}, {"order": "spins opposed in none of the Ni–Ni pairs at 6.90 Å and 1/3 at 7.88 Å", "energy_meV_per_magnetic_atom": 32}, {"order": "spins opposed in all of the Ni–Ni pairs at 6.90 Å and 2/3 at 7.88 Å", "energy_meV_per_magnetic_atom": 53}]}, "ground_state": {"method": "r²SCAN+U+rVV10", "program": "dft", "energy_above_hull_meV_per_atom": 50}, "notes_on_the_results": {"notes": ["By their coarse meshes of k-points, the list's energies can be several meV off.", "The magnetic order is undecided, since the lowest states are too close to rank with confidence. One of them has a net moment of 1.0 μB per formula unit, and the values are for another. Spins are opposed in all of the Ni–Ni pairs at 6.91 Å and in none at 7.88 Å. The spins form alternating (001) layers, 6.9 Å apart. With its spins parallel, the net moment is 1.03 μB per formula unit, which counts the spin outside the spheres too.", "This is the lowest state found from eight collinear starts. The list's distances and energies, per Ni, are from rougher runs with fewer k-points, on the structure relaxed from parallel spins. With the two compared states relaxed and with the full k-points, this state lies 0.5 meV per Ni below parallel spins. The list leaves out further states, from +53 up.", "The electrons with a U may settle in several states, and this is the lowest that a search found in this cell.", "The crystal comes out as a metal with its U, which suits insulators: a U favours moments, and an order of charges or orbitals that would open a gap can be missed.", "Spin–orbit coupling takes the ground state's density of states at the Fermi level from 0.36 to 0.62 per eV per atom. So large a change may come from a sharp peak, and is then unreliable."]}}